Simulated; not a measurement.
{"formula": "LiIr(SO4)2", "space_group": "C2/m", "property": "relaxed structure and formation energy", "method": {"name": "r²SCAN", "program": "dft", "known_error": "On oxides and halides in our tests, it missed measured formation enthalpies by 0.07 eV per atom and volumes by 1% on average. Its competing phases and elements may have used any of our builds. Put on one zero, their energies agreed within 0.13 meV per atom in nine of ten, but about one magnetic run in fifty ended in another state."}, "notes": ["A learned potential took the relaxation's first steps, and DFT finished it. No distortion of lower symmetry was looked for, except any that an order of spins or orbitals brings, so the crystal may be unstable against one.", "The values with spin–orbit coupling rest on a further run, with no atom moved. All the others leave it out.", "The hull is built from a list of measured and predicted phases of these elements, in the same method. Most of those were relaxed by a learned potential and then loosely by DFT, which in a few left the potential's cell as it was.", "In our tests the cohesive energies of 22 transition metals missed by 0.4 eV per atom on average, and a compound carries its elements' errors in proportion.", "A label such as O1 counts that element's sites, in the structure's order.", "Through its 6 O, Li shares edges with 2 Ir, and corners with 6 S. Through its 6 O, Ir shares edges with 2 Li, and corners with 6 S. Through its 4 O, S shares corners with 3 Li and 3 Ir.", "The formation energy is relative to bcc Li, fcc Ir, orthorhombic S₈ and O₂ molecules.", "Our list of phases has no other structure of this formula, so none was compared.", "In our tests on compounds of Rh, Ir, Pd, Pt or Au with oxygen or a halogen, the gap in r²SCAN was typically 30 to 50% narrower than HSE06's, which may itself be too wide."], "structure": {"cell": {"a": 7.921, "b": 5.176, "c": 6.524, "beta": 92.04}, "sites": [["Li", "2a", 0, 0, 0], ["Ir", "2c", 0, 0, 0.5], ["S", "4i", 0.346, 0, 0.2664], ["O", "4i", 0.2413, 0, 0.0829], ["O", "4i", 0.2547, 0, 0.4611], ["O", "8j", 0.04, 0.2654, 0.7329]], "relaxed_in": "r²SCAN", "before_relaxation": {"source": "a calculated one, made by putting other elements into a structure from the Materials Project or the Crystallography Open Database and relaxing it with the learned potential PET-OMat", "space_group": "C2/m", "cell": {"a": 8.062, "b": 5.188, "c": 6.715, "beta": 92.75}, "sites": [["Li", "2a", 0, 0, 0], ["Ir", "2c", 0, 0, 0.5], ["S", "4i", 0.3409, 0, 0.2695], ["O", "4i", 0.2369, 0, 0.089], ["O", "4i", 0.2515, 0, 0.4594], ["O", "8j", 0.0459, 0.2639, 0.7292]]}}, "values": {"formation_energy_eV_per_atom": -1.382, "energy_above_hull_meV_per_atom": 6, "cohesive_energy_eV_per_atom": 4.49, "band_gap_eV": 2.17, "gap_is_direct": false, "least_direct_gap_eV": 2.18, "density_g_per_cm3": 4.86, "volume_Å3_per_atom": 11.14, "magnetic_order": "none", "formation_energy_with_spin_orbit_eV_per_atom": -1.391, "band_gap_with_spin_orbit_eV": 2.13, "least_direct_gap_with_spin_orbit_eV": 2.14, "dimensions_of_bonding": 3, "is_polar": false, "nearest_neighbours_Å": {"S–O": 1.43, "Li–O": 1.97, "Ir–O": 2.04}, "neighbours": {"Li": "6 O (2 at 1.97 and 4 at 2.25 Å, the nearest two 180° apart) [LiO₆ octahedron, uneven bonds, angles 75 to 105°]", "Ir": "6 O (2 at 2.04 and 4 at 2.06 Å) [IrO₆ octahedron, angles 83 to 97°]", "S": "4 O (1 at 1.43, 1 at 1.48 and 2 at 1.51 Å)", "O1": "1 S at 1.43 Å and 1 Li at 1.97 Å", "O2": "1 S at 1.48 Å and 1 Ir at 2.04 Å (S–O–Ir 128°)", "O3": "1 S at 1.51 Å, 1 Ir at 2.06 Å and 1 Li at 2.25 Å"}, "shortest_distances_of_other_pairs_Å": {"Li–Ir": 3.26}, "lowest_mixture_of_other_formulas": [{"formula": "Li2S2O7", "space_group": "Pnma", "share_of_atoms": 0.458, "formation_energy_eV_per_atom": -1.769, "structure_is_from": "the Materials Project"}, {"formula": "Ir2(SO4)3", "space_group": "R-3", "share_of_atoms": 0.453, "formation_energy_eV_per_atom": -1.094, "structure_is_by_analogy": true}, {"formula": "IrO2", "space_group": "P4_2/mnm", "share_of_atoms": 0.083, "formation_energy_eV_per_atom": -0.949, "structure_is_from": "the Materials Project"}, {"formula": "Ir2S3", "space_group": "Pbcn", "share_of_atoms": 0.006, "formation_energy_eV_per_atom": -0.505, "structure_is_from": "the Materials Project"}], "energy_above_that_mixture_meV_per_atom": 6}, "notes_on_the_results": {"notes": ["No moments survive from a start with parallel spins.", "The band gap is indirect, from the zone-boundary point k = (0.5, 0.5, 0) to the zone-boundary point k = (0.5, 0.5, −0.5). The least direct gap lies at the zone-boundary point k = (0.5, 0.5, −0.5). Here k is in the reciprocal axes of the conventional cell."]}, "run_times": {"relaxation_and_ground_state": ["The learned potential PET-MAD, first guess at the structure, which DFT may not use (12 atoms): 12 s on 4 vCPUs (AMD EPYC).", "r²SCAN single point, 3 runs (12 atoms): from 5 s (48 k-points) to 16 s (288 k-points) on 4 vCPUs, summing to 33 s.", "r²SCAN relaxation (12 atoms, 75 k-points, 9 steps): 19 s on 4 vCPUs (Intel Xeon).", "r²SCAN single point with band energies (12 atoms, 75 k-points, bands at 150 k-points): 5 s on 16 vCPUs (AMD EPYC).", "r²SCAN single point with band energies, 2 runs (12 atoms, 75 k-points, bands at 45 k-points): 15 to 17 s each on 4 vCPUs (Intel Xeon).", "r²SCAN+SOC single point with band energies (12 atoms, 48 k-points, bands at 12 k-points): 5 s on 16 vCPUs (AMD EPYC).", "Together these used 9.1 vCPU-minutes."]}}